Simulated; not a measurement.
{"formula": "Co2CrGa", "space_group": "Fm-3m", "property": "relaxed structure and formation energy", "method": {"name": "r²SCAN", "program": "dft", "known_error": "On magnetic metals in our tests, it missed measured formation enthalpies by 0.08 eV per atom and volumes by 2% on average."}, "notes": ["A learned potential took the relaxation's first steps, and DFT finished it. No distortion of lower symmetry was looked for, except any that an order of spins or orbitals brings, so the crystal may be unstable against one.", "The hull is built from a list of measured and predicted phases of these elements, in the same method. Most of those were relaxed by a learned potential and then loosely by DFT, which in a few left the potential's cell as it was.", "In our tests the cohesive energies of 22 transition metals missed by 0.4 eV per atom on average, and a compound carries its elements' errors in proportion.", "The states at the Fermi level are averaged over about 0.1 eV.", "Our list of phases has no other structure of this formula, so none was compared.", "r²SCAN puts the magnetic metals Cr, Fe and Co too low in energy beside many of their compounds, so one that has been made can seem unstable, most of all where that element is among its competing phases. In our tests, the formation energies of CoSb, Co₂P, Zr₂Co, HfCo₂, FeGe, FeSi and Cr₃Si lay about 0.1 to 0.2 eV per atom above measured ones, but those of Pt's alloys with Cr or Fe (CrPt₃, FePt, FePt₃ and Fe₃Pt) lay about as far below.", "r²SCAN can give a metal moments that are too large, or that the real one lacks, and can choose the wrong order."], "caution": "Some of these results are doubtful; see the notes after them.", "structure": {"cell": {"a": 5.674}, "sites": [["Co", "8c", 0.25, 0.25, 0.25], ["Cr", "4a", 0, 0, 0], ["Ga", "4b", 0.5, 0.5, 0.5]], "relaxed_in": "r²SCAN", "before_relaxation": {"source": "a measured one from the Crystallography Open Database", "space_group": "Fm-3m", "cell": {"a": 5.805}, "sites": [["Co", "8c", 0.25, 0.25, 0.25], ["Cr", "4a", 0, 0, 0], ["Ga", "4b", 0.5, 0.5, 0.5]]}}, "values": {"formation_energy_eV_per_atom": -0.059, "energy_above_hull_meV_per_atom": 35, "cohesive_energy_eV_per_atom": 4.0, "band_gap_eV": 0.0, "states_at_fermi_level_per_eV_per_atom": 0.5, "unenhanced_sommerfeld_coefficient_mJ_per_K2_per_mol_of_atoms": 1.19, "density_g_per_cm3": 8.71, "volume_Å3_per_atom": 11.41, "magnetic_order": "ferromagnetic", "kind_of_order_is_decided_in_this_method": true, "net_moment_μB_per_formula_unit": 3.1, "dimensions_of_bonding": 3, "is_polar": false, "nearest_neighbours_Å": {"Co–Cr": 2.46, "Co–Ga": 2.46}, "neighbours": {"Co": "4 Ga at 2.46 Å, 4 Cr at 2.46 Å and 6 Co at 2.84 Å", "Cr": "8 Co at 2.46 Å and 6 Ga at 2.84 Å", "Ga": "8 Co at 2.46 Å and 6 Cr at 2.84 Å"}, "lowest_mixture_of_other_formulas": [{"formula": "CoGa", "space_group": "Pm-3m", "share_of_atoms": 0.5, "formation_energy_eV_per_atom": -0.189, "structure_is_from": "the Materials Project"}, {"formula": "Co", "share_of_atoms": 0.25}, {"formula": "Cr", "share_of_atoms": 0.25}], "energy_above_that_mixture_meV_per_atom": 35}, "measured": ["Measured at an unlisted temperature: a = 5.805 Å (Buschow et al., Journal of Magnetism and Magnetic Materials 38, 1, 1983; COD 1524165). The relaxed volume is 6.6% smaller.", "The measured net moment is 3.01 μB per formula unit, at 4.2 K, from magnetisation curves, on a quenched specimen (Umetsu et al., Physical Review B, 2005).", "The measured Curie temperature is 495 K, by differential scanning calorimetry, on a quenched specimen (Umetsu et al., Physical Review B, 2005).", "A measured moment includes the orbital part, which a calculation without spin–orbit coupling leaves out.", "Measured: saturation moment per atom 0.7525 μB.", "Measured: volume 12.23 Å³/atom (diffraction)."], "notes_on_the_results": {"notes": ["Its volume ends 7% smaller than in the measured structure from which it began, which is beyond the usual error.", "The formation energy is relative to ferromagnetic fcc Co (lower in r²SCAN than its usual form), antiferromagnetic bcc Cr and α-Ga.", "The relaxed crystal is itself among the listed phases, one from the Materials Project, and the Materials Project or the COD lists a sample in its space group."]}, "run_times": {"relaxation_and_ground_state": ["r²SCAN single point, 14 runs: from 3 s (4 atoms, 1,024 k-points, light settings) to 45 s (8 atoms, 512 k-points, spin-polarised, light settings) on 4 vCPUs (AMD EPYC), summing to 4.6 min.", "r²SCAN single point, 4 runs (spin-polarised): from 18 s (16 atoms, 256 k-points, light settings) to 94 s (16 atoms, 1,728 k-points) on 16 vCPUs (AMD EPYC), summing to 3.2 min.", "r²SCAN relaxation (4 atoms, 9×9×9 k-mesh, spin-polarised, 4 steps): 24 s on 4 vCPUs (AMD EPYC).", "r²SCAN relaxation, 5 runs (spin-polarised): from 32 s (4 atoms, 17×17×17 k-mesh, 4 steps) to 2.2 min (16 atoms, 210 k-points, 6 steps) on 16 vCPUs, summing to 6.4 min.", "r²SCAN single point with band energies, 2 runs (4 atoms, 6,912 k-points, spin-polarised): 40 s (bands at 5 k-points) and 63 s (bands at 145 k-points) on 4 vCPUs (AMD EPYC).", "Together these used 3.0 vCPU-hours."]}}